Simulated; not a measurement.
{"formula": "RuP3", "space_group": "P-1", "property": "phonon spectrum", "method": {"name": "harmonic phonons by finite displacements in r²SCAN", "program": "The DFT code for the forces and phonopy 4.13 for the interpolation, with our own scripts for the force constants and sums", "known_error": "In our tests of r²SCAN on insulators without moments, the highest optical frequency at Γ, without any longitudinal shift, was typically 1.3% from the measured one (91 crystals) and the entropy at 298 K 1.2% (62), with nine in ten within about 6 and 4%, but one soft polar mode was 30% too low."}, "notes": ["The force constants are from frozen waves at 8 distinct wavevectors, on a superlattice that is at least 11 Å across.", "The LO–TO splitting is from Born charges and ε∞ found by perturbation theory with r²SCAN.", "The sums over the modes are given whether or not the crystal survives to each temperature, and leave out anharmonicity and thermal expansion.", "An instability between the calculated wavevectors could be missed, as could a weak one to a uniform strain.", "The Debye temperature is that of a Debye spectrum with the same mean frequency, and can lie far from the usual one, which rests on the sound waves.", "The dispersion's lines are in the reciprocal axes of the conventional cell, and run from Γ up to the wave that doubles the primitive cell. A point with * is interpolated, which is least sure for the lowest branches, and can make a real mode imaginary. At ζ = 0 the longitudinal modes have their shift for that direction.", "Wavevectors q are in the reciprocal axes of the conventional cell.", "The remaining notes are on the crystal's structure and ground state.", "The gap in r²SCAN is typically 20 to 30% too narrow, by our tests."], "values": {"has_imaginary_modes": false, "highest_frequency_cm-1": 537, "optical_frequencies_at_gamma_cm-1": [157, 160, 179, 180, 202, 210, 223, 227, 239, 247, 248, 249, 252, 266, 275, 281, 288, 289, 296, 311, 311, 320, 322, 322, 327, 354, 363, 373, 379, 383, 402, 426, 432, 446, 454, 455, 460, 467, 467, 475, 484, 494, 508, 520, 525], "frequencies_at_zone_boundary_cm-1": {"q = (0, 0, 1/2)": [93, 102, 107, 118, 158, 180, 187, 194, 206, 214, 226, 232, 240, 244, 253, 253, 267, 271, 281, 288, 297, 306, 308, 309, 314, 318, 322, 342, 354, 361, 383, 386, 392, 397, 426, 428, 448, 455, 455, 461, 470, 471, 474, 476, 495, 508, 524, 532], "q = (1/2, 0, 0)": [114, 120, 123, 124, 173, 181, 188, 203, 208, 213, 214, 226, 227, 238, 244, 254, 260, 267, 283, 283, 301, 306, 310, 312, 316, 321, 325, 340, 361, 369, 372, 384, 395, 402, 424, 425, 441, 456, 459, 463, 465, 473, 480, 481, 505, 516, 516, 525], "q = (0, 1/2, 0)": [123, 129, 143, 147, 158, 166, 178, 198, 211, 217, 227, 231, 234, 236, 242, 251, 259, 272, 283, 288, 294, 295, 308, 312, 320, 326, 336, 344, 354, 371, 372, 380, 387, 402, 419, 423, 450, 457, 457, 461, 461, 469, 482, 484, 495, 514, 514, 517], "q = (1/2, 0, 1/2)": [127, 140, 154, 157, 170, 175, 182, 188, 194, 196, 203, 227, 233, 246, 254, 257, 266, 268, 272, 289, 290, 303, 307, 316, 318, 320, 325, 330, 349, 366, 373, 389, 394, 403, 415, 436, 440, 448, 456, 458, 467, 470, 475, 482, 504, 519, 524, 537], "q = (0, 1/2, 1/2)": [128, 145, 145, 153, 164, 178, 180, 187, 203, 209, 217, 227, 230, 233, 248, 255, 261, 268, 286, 290, 291, 295, 309, 317, 318, 320, 335, 343, 354, 369, 372, 382, 387, 407, 417, 420, 454, 456, 458, 459, 463, 471, 482, 491, 495, 507, 513, 516], "q = (1/2, 1/2, 1/2)": [150, 151, 155, 163, 181, 183, 192, 202, 203, 204, 218, 225, 228, 233, 247, 250, 262, 264, 268, 273, 286, 291, 306, 317, 323, 324, 328, 335, 358, 366, 375, 388, 394, 394, 418, 426, 454, 455, 457, 459, 472, 472, 479, 482, 497, 508, 516, 519], "q = (1/2, 1/2, 0)": [154, 165, 168, 175, 176, 183, 188, 188, 200, 206, 216, 218, 228, 229, 236, 248, 259, 270, 275, 277, 288, 295, 310, 311, 324, 326, 333, 340, 358, 361, 367, 384, 392, 400, 411, 419, 451, 454, 457, 463, 471, 473, 478, 485, 501, 511, 515, 519]}, "dispersion_cm-1": {"(ζ, 0, 0)": {"ζ = 0": [0, 0, 0, 157, 160, 179, 179, 202, 210, 223, 227, 240, 247, 248, 249, 252, 267, 275, 284, 288, 289, 296, 311, 318, 320, 322, 327, 354, 356, 365, 373, 380, 383, 402, 426, 432, 446, 454, 455, 460, 467, 471, 475, 484, 494, 508, 520, 525], "ζ = 1/4*": [64, 68, 122, 147, 160, 176, 184, 200, 204, 216, 219, 229, 236, 248, 252, 256, 262, 263, 282, 286, 302, 304, 307, 314, 318, 321, 328, 347, 359, 368, 374, 380, 386, 406, 427, 427, 444, 454, 456, 463, 465, 469, 480, 481, 500, 512, 520, 524], "ζ = 1/2": [114, 120, 123, 124, 173, 181, 188, 203, 208, 213, 214, 226, 227, 238, 244, 254, 260, 267, 283, 283, 301, 306, 310, 312, 316, 321, 325, 340, 361, 369, 372, 384, 395, 402, 424, 425, 441, 456, 459, 463, 465, 473, 480, 481, 505, 516, 516, 525]}, "(0, ζ, 0)": {"ζ = 0": [0, 0, 0, 157, 160, 179, 179, 202, 210, 223, 227, 240, 247, 248, 251, 252, 267, 275, 281, 289, 295, 296, 311, 320, 320, 322, 327, 332, 354, 364, 373, 382, 383, 403, 431, 432, 446, 454, 455, 461, 467, 468, 475, 484, 494, 508, 520, 525], "ζ = 1/4*": [67, 81, 119, 151, 170, 176, 183, 198, 207, 209, 227, 234, 237, 244, 250, 253, 261, 274, 280, 290, 292, 300, 311, 311, 320, 324, 330, 340, 357, 367, 372, 381, 385, 407, 416, 435, 447, 455, 457, 461, 462, 467, 480, 486, 495, 510, 517, 521], "ζ = 1/2": [123, 129, 143, 147, 158, 166, 178, 198, 211, 217, 227, 231, 234, 236, 242, 251, 259, 272, 283, 288, 294, 295, 308, 312, 320, 326, 336, 344, 354, 371, 372, 380, 387, 402, 419, 423, 450, 457, 457, 461, 461, 469, 482, 484, 495, 514, 514, 517]}, "(0, 0, ζ)": {"ζ = 0": [0, 0, 0, 157, 160, 179, 179, 202, 210, 223, 227, 240, 247, 248, 252, 253, 271, 275, 288, 289, 290, 296, 311, 311, 320, 322, 323, 335, 354, 363, 373, 383, 391, 402, 430, 432, 446, 454, 455, 461, 467, 468, 475, 484, 494, 508, 520, 525], "ζ = 1/4*": [52, 58, 94, 137, 157, 174, 185, 204, 205, 221, 225, 238, 244, 248, 252, 254, 268, 273, 280, 288, 296, 301, 310, 311, 316, 319, 323, 339, 354, 362, 378, 384, 392, 400, 428, 430, 446, 454, 456, 461, 467, 470, 473, 481, 495, 508, 522, 528], "ζ = 1/2": [93, 102, 107, 118, 158, 180, 187, 194, 206, 214, 226, 232, 240, 244, 253, 253, 267, 271, 281, 288, 297, 306, 308, 309, 314, 318, 322, 342, 354, 361, 383, 386, 392, 397, 426, 428, 448, 455, 455, 461, 470, 471, 474, 476, 495, 508, 524, 532]}}, "density_of_states": {"bin_width_cm-1": 40, "percent_of_modes": [0, 1, 2, 5, 10, 11, 11, 13, 9, 9, 6, 14, 9, 2]}, "mean_frequency_cm-1": 325, "mean_frequency_by_element_cm-1": {"Ru": 226, "P": 358}, "debye_temperature_of_the_mean_frequency_K": 623, "widest_gap_cm-1": 0, "zero_point_energy_meV_per_atom": 60.4, "vibrational_free_energy_meV_per_atom": {"50 K": 60, "100 K": 60, "200 K": 52, "298 K": 37, "600 K": -46, "1000 K": -214}, "vibrational_entropy_J_per_K_mol_atoms": {"50 K": 0.4, "100 K": 3.0, "200 K": 11.0, "298 K": 18.3, "600 K": 33.8, "1000 K": 46.1}, "isochoric_heat_capacity_J_per_K_mol_atoms": {"50 K": 1.4, "100 K": 7.0, "200 K": 16.1, "298 K": 20.1, "600 K": 23.6, "1000 K": 24.4}, "isochoric_specific_heat_at_298_K_J_per_g_K": 0.415, "mean_on_site_force_constant_N_per_m": {"Ru": 339, "P": 256}, "rms_displacement_along_one_axis_at_298_K_Å": {"Ru": 0.048, "P": 0.059}, "rms_displacement_along_one_axis_at_0_K_Å": {"Ru": 0.029, "P": 0.042}, "rms_displacement_by_axis_at_298_K_Å": {"Ru": {"a": 0.047, "b": 0.049, "c": 0.048}, "P": {"a": 0.059, "b": 0.058, "c": 0.058}}}, "structure": {"cell": {"a": 5.895, "b": 5.953, "c": 8.118, "alpha": 68.66, "beta": 70.26, "gamma": 72.78}, "sites": [["Ru", "2i", 0.2232, 0.3664, 0.0437], ["Ru", "2i", 0.2726, 0.0699, 0.6278], ["P", "2i", 0.1604, 0.7815, 0.3424], ["P", "2i", 0.1774, 0.6619, 0.7658], ["P", "2i", 0.1825, 0.0519, 0.9409], ["P", "2i", 0.3068, 0.4713, 0.5521], ["P", "2i", 0.3297, 0.0814, 0.3195], ["P", "2i", 0.3476, 0.6832, 0.0855]], "relaxed_in": "r²SCAN", "starting_structure": "a calculated one from the Materials Project"}, "ground_state": {"method": "r²SCAN", "program": "dft", "energy_above_hull_meV_per_atom": 0, "magnetic_order": "none"}, "notes_on_the_results": {"notes": ["The optical frequencies at Γ are without the shift of the longitudinal modes, which takes none above the highest.", "The zone's boundary is listed only where a wave doubles the cell. The softest mode there has 58% of its kinetic energy on Ru and 42% on P, and moves the atoms mostly along a.", "The spectrum has no gap wider than 6 cm⁻¹."]}, "run_times": {"this_property": ["r²SCAN single point, 217 runs: from 11 s (16 atoms, 128 k-points) to 50 s (32 atoms, 64 k-points) on 16 vCPUs, summing to 92 min.", "r²SCAN DFPT permittivity and Born charges with their ground state (16 atoms, 112 k-points, further k-points of its own for the field's response): 85 s on 16 vCPUs (AMD EPYC).", "phonopy, phonon spectrum and thermal properties from given force constants (16 atoms): 31 s on 4 vCPUs (Intel Xeon).", "phonopy, phonon density of states from given force constants (16 atoms): 11 s on 4 vCPUs (Intel Xeon).", "phonopy, phonon dispersion from given force constants (16 atoms): 2 s on 4 vCPUs (Intel Xeon).", "Together these used 25 vCPU-hours."]}}